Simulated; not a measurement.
{"formula": "Ra2BiNbO6", "space_group": "R-3", "property": "refractive index and optical absorption", "method": {"name": "r²SCAN by independent particles, moved to HSE06's gap, without excitons, local fields, phonons or spin–orbit coupling", "program": "dft", "known_error": "In our tests on 54 crystals with direct gaps over 1.2 eV, it missed the refractive index measured below the gap by 3% on average, while Abbe numbers were about a quarter too high, and absorption near the edge was often only half the measured."}, "notes": ["If p, d or f levels of Bi form a band edge, spin–orbit coupling mixes them, which can brighten a weak or forbidden transition, though not one that parity forbids.", "The onsets share the error of HSE06's gap. In our tests on 25 oxides of early transition metals to which it gave 2 to 4 eV, HSE06 missed the measured gap, mostly an edge of absorption, by 0.4 eV on average, and was usually too wide.", "Coordinates of k are in the reciprocal axes of the conventional cell.", "The remaining notes are on the crystal's structure and ground state.", "Nearly all the compounds of Ra from which the hull is built are copies of like elements' compounds, so a missing competing phase is likelier than usual.", "With spin–orbit coupling a gap in r²SCAN is usually too narrow, so it needn't be nearer the real one than the gap without."], "caution": "Some of these results are doubtful; see the notes after them.", "values": {"refractive_index_at_long_wavelengths": 2.25, "electronic_permittivity": 5.08, "refractive_index_at_589_nm": 2.34, "birefringence_at_long_wavelengths": 0.003, "birefringence_at_589_nm": 0.002, "abbe_number": 19, "onset_of_direct_absorption_at_1_per_μm_eV": 3.47, "onset_above_band_gap_eV": 0.12, "onset_of_direct_absorption_at_10_per_μm_eV": 4.84, "direct_absorption_at_589_nm_per_μm": 0, "efficiency_of_an_ideal_solar_cell_0.5_μm_thick_by_direct_absorption_percent": 1.5}, "structure": {"cell": {"a": 6.139, "c": 15.001}, "sites": [["Ra", "6c", 0, 0, 0.2501], ["Bi", "3a", 0, 0, 0], ["Nb", "3b", 0, 0, 0.5], ["O", "18f", 0.027, 0.4927, 0.2435]], "relaxed_in": "r²SCAN", "starting_structure": "a guess, made by putting other elements into another crystal's structure, with its cell estimated from like compounds, by learned potentials and a fit to DFT's volumes"}, "ground_state": {"method": "r²SCAN", "program": "dft", "energy_above_hull_meV_per_atom": 0, "magnetic_order": "none"}, "notes_on_the_results": {"notes": ["Every transition is moved up by 0.74 eV, which makes the least direct gap 3.36 eV, as in HSE06. That is also its band gap.", "The transition across r²SCAN's least direct gap, at the zone-boundary point k = (0.5, 0, 0.5), is weak: its Kane energy 2|p|²/m is 0.48 eV, as a mean over polarisations (0.45 across c and 0.54 along c). The first transition at that point whose mean Kane energy is 1 eV or more lies 1.43 eV higher.", "The polarisations' onsets lie close together: their spread, from where one reaches 1 per μm to where all do, is 0.07 eV.", "Up to 10 eV, the mean ε₂, smoothed by 0.1 eV, has peaks of 1.2 at 4.1 eV, 11 at 6.0 eV and 3.8 at 7.7 eV.", "Spin–orbit coupling, which is left out, narrows the least direct gap by 0.52 eV, and may move the onsets by as much. A solar cell's efficiency could be far from this one.", "The remaining notes are on the crystal's structure and ground state.", "Without spin–orbit coupling, a wide gap in r²SCAN of an oxide of Bi is typically within about 10% of the measured edge of absorption."]}, "run_times": {"this_property": ["HSE06 single point with band energies (10 atoms, 4×4×4 k-mesh, bands at 1 k-point): 25 s on 16 vCPUs (Intel Xeon).", "r²SCAN single point with independent-particle optics, 2 runs (10 atoms, 5×5×5 k-mesh): 20 s (1 k-point for the optics, 33 empty bands) and 8.2 min (49 empty bands, k·p interpolation between the k-points) on 4 vCPUs (Intel Xeon).", "Together these used 41 vCPU-minutes."]}}